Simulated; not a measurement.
{"formula": "Cs4NpBr7", "space_group": "C2/m", "property": "effective masses", "method": {"name": "r²SCAN+rVV10 without spin–orbit coupling or phonons, as the bare bands' conductivity masses, averaged over each edge's carriers at 300 K", "program": "The DFT code and BoltzTraP2 26.3.1"}, "notes": ["A carrier's mass is the harmonic mean over directions.", "The distance to the next band is the least at one k-point, among the states within 0.1 eV of the edge.", "A density-of-states mass is that of one band with both spins which would hold as many carriers.", "The moments are held in their order, which a real crystal may have lost at 300 K. Another order, even of nearly the same energy, can halve or double a heavy mass.", "Values are capped at 50 mₑ. A heavier mass is only rough, and the interpolation's noise can make it far too light.", "In reality an actinide's 5f bands are much changed by spin–orbit coupling and by correlation, which are left out, so the figures for any edge that is made of them are only a rough guide.", "Coordinates of k are in the reciprocal axes of the conventional cell.", "The remaining notes are on the crystal's structure and ground state.", "A partly filled 5f shell has several states in r²SCAN, and a calculation can end in one that is up to 0.1 eV per atom above the lowest, with another gap and another ranking of the magnetic orders.", "The ground state's moments on neptunium are the spins alone, without the orbital moments that spin–orbit coupling brings. The real moments on neptunium, and their order, may be quite different, or they may vanish.", "r²SCAN puts the filled 5f levels of neptunium too high and the empty ones too low, so the real gap may be much wider than r²SCAN's, as it was by 1.5 to 2 eV in our tests of three dioxides.", "With spin–orbit coupling a gap in r²SCAN+rVV10 is usually too narrow, so it needn't be nearer the real one than the gap without.", "r²SCAN+rVV10 can choose the wrong magnetic order, or give one to a crystal that really has none."], "caution": "Some of these results are doubtful; see the notes after them.", "structure": {"cell": {"a": 17.86, "b": 5.863, "c": 12.027, "beta": 124.05}, "sites": [["Cs", "4i", 0.2687, 0, 0.6621], ["Cs", "4i", 0.4239, 0, 0.2343], ["Np", "2a", 0, 0, 0], ["Br", "2b", 0, 0.5, 0], ["Br", "4i", 0.0772, 0, 0.2804], ["Br", "4i", 0.172, 0, 0.0334], ["Br", "4i", 0.3608, 0, 0.4597]], "relaxed_in": "r²SCAN+rVV10", "starting_structure": "a calculated one from the Alexandria database"}, "values": {"electron_mass_mₑ": 9.8, "electron_masses_by_direction_mₑ": {"along b": 3.3, "along a": "over 50", "normal to the ab plane": "over 50"}, "electron_density_of_states_mass_mₑ": 7.6, "effective_density_of_conduction_states_at_300_K_per_cm3": 5.2e+20, "conduction_bottom_at": "zone-boundary point k = (0.5, 0.5, 0)", "distance_to_the_next_conduction_band_of_its_spin_eV": 0.0, "distance_to_the_conduction_bottom_of_the_other_spin_eV": 0.81, "hole_mass_mₑ": 4.1, "hole_masses_by_direction_mₑ": {"along b": 1.4, "along a": "over 50", "normal to the ab plane": "over 50"}, "hole_density_of_states_mass_mₑ": 5.0, "effective_density_of_valence_states_at_300_K_per_cm3": 2.8e+20, "valence_top_at": "Γ", "distance_to_the_next_valence_band_of_its_spin_eV": 0.01, "distance_to_the_valence_top_of_the_other_spin_eV": 1.38}, "ground_state": {"method": "r²SCAN+rVV10", "program": "dft", "energy_above_hull_meV_per_atom": 66, "magnetic_order": "ferromagnetic", "kind_of_order_is_decided_in_this_method": false}, "notes_on_the_results": {"notes": ["Electrons, whose edge lies at the zone-boundary point k = (0.5, 0.5, 0): 3.28 mₑ along b, 520 along a and over 5800 normal to the ab plane, with a harmonic mean of 9.76. Their density-of-states mass, that of one band with both spins which would hold as many carriers as all their valleys do, is 7.57 mₑ. At the edge's own wavevector, the next band of its spin lies 0.06 eV higher. Among the states within 0.1 eV of the edge, that vertical distance falls to zero. The other spin's edge lies about 0.81 eV higher.", "Holes, whose edge lies at Γ: 1.38 mₑ along b, 150 along a and over 2100 normal to the ab plane, with a harmonic mean of 4.11. Their density-of-states mass, that of one band with both spins which would hold as many carriers as all their valleys do, is 4.95 mₑ. At the edge's own wavevector, the next band of its spin lies 0.07 eV lower. Among the states within 0.1 eV of the edge, that vertical distance falls to about 0.01 eV. The other spin's edge lies about 1.38 eV lower.", "HSE06 puts the conduction bottom at zone-boundary point k = (0.5, 0.5, −0.5), so the electrons' masses may differ from these.", "The gap of these bands, 1.72 eV, is well under HSE06's, 3.49, so their edges may be other states than the real ones, or have other shapes.", "A check of the slopes at some points suggests that the interpolation makes the holes about 9% too heavy.", "The remaining notes are on the crystal's structure and ground state.", "The magnetic order is undecided, since the lowest states are too close to rank with confidence."], "on_the_method": {"known_error": "We have no test on magnets or on bands as narrow as its electrons' and holes', whose masses depend strongly on the functional, and whose real carriers often hop as small polarons."}}, "run_times": {"this_property": ["r²SCAN+rVV10 single point with band energies, 6 runs (12 atoms, 120 k-points, spin-polarised): from 35 s (bands at 35 k-points) to 3.1 min (bands at 252 k-points) on 16 vCPUs, summing to 12 min.", "BoltzTraP2, band interpolation and Boltzmann transport (12 atoms, 7 bands, 488 irreducible k-points): 3 s on 4 vCPUs (AMD EPYC).", "Together these used 3.2 vCPU-hours."]}}